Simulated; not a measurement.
{"step": "HCHO* → CH2* + O*", "covered_by": "PhEt*, 3 in the cell, or 1.7 a nm²", "abbreviations": {"PhEt": "ethylbenzene, C8H10"}, "face": "Mo(110)", "about": "Part of a network of reactions for the thermal atomic layer deposition of Mo on itself. The slab was cut from the crystal at rev-vdW-DF2's lattice (a = 3.149 Å), and is 6.7 Å thick, with its lowest 50% of atoms held. In rev-vdW-DF2's tests of this slab with Cl, CO and an adatom, a finer k-mesh than the energies' moved an energy of adsorption by up to 0.03 eV (1.5%), a wider cell (where the site was the same) by 0.02 eV (0.8%), and more held layers by 0.02 eV (0.9%), where the percentages are of those energies' mean size. ", "method": "Plane-wave PAW DFT in our DFT code. rev-vdW-DF2 made the structures and vibrations, from starts that learned potentials proposed, and r²SCAN+rVV10, optB88-vdW and RPBE are single points on those structures. optB88-vdW is close kin to rev-vdW-DF2, so their agreement shows little. RPBE has no dispersion, so it binds large fragments too weakly, to the slab and to each other. A star marks what is adsorbed. Energies are electronic, with no zero-point energy unless they say so. PET-MAD ran with D3 dispersion. The slab is Mo100, with its lowest 50 atoms held, in a cell of 1.75 nm² by 25 Å, with a dipole correction. Its k-mesh is 2×2 shifted for structures and 3×3 for energies, which are extrapolated from a Gaussian smearing of 0.2 eV. Each energy had a search for lower electronic states. rev-vdW-DF2's also tested for a magnet, and the other methods have spin only where it found one. In a bond or a structure the slab's atoms are marked (s) and the layer's (l), and z is from the slab's highest atom under the layer alone. Atoms count as bonded within 1.22 times the sum of their covalent radii plus 0.1 Å, and hollows of different stacking aren't told apart. Wavenumbers are with the slab held still, so by the reduced mass the stretch of a bond to one of its atoms is too low, by up to about half where that atom is much the lighter. The layer is held still too, so the stretch of a heavy atom's bond to one of its light atoms can be several times too low. The layer's copies are spectators, and whatever the equation names is added to them. Every structure has that same count, which stay whole on the slab but are arranged anew, and its energy is taken against the layer alone, as its own search arranged it, which needn't be the lowest way. What is added can squeeze the spectators into the rest of a small cell, which can cost more than on a wide face at this coverage. Only a metal atom that is added, bare or in a complex, may bond to spectators, and not if one of its ligands is their like. Any other bond to one counts as another species, and so as another step. Whether such a layer would form, or last at a process's temperature, isn't tested here. Each reactant and product is at its lowest found, in a cell of its own with the whole layer.", "the_layer_alone_in_rev-vdW-DF2": {"copies_by_their_bonds": {"C to 1 Mo (×3); C to 2 Mo (×2); C to 3 Mo": 3}}, "search": "The learned potential PET-MAD began 18 scans and 40 guesses with the bonds half made, tried tops in 64 further arrangements of the spectators, and refined the lowest. DFT tried 3 of its lowest paths, and a lower one may exist. Moves between sites, of the spectators too, are taken to be faster than the step.", "known_errors": ["Against 15 barriers of small molecules on Ru, Rh, Ir and NiAl, derived from measurements (three are those of functionals that match molecular beams, one of them RPBE), the mean absolute error was 0.41 eV (46% of the mean size) in rev-vdW-DF2, 0.50 (55%) in r²SCAN+rVV10, 0.35 (39%) in optB88-vdW and 0.16 (18%) in RPBE. On average rev-vdW-DF2 put the 7 from the gas 0.56 eV (77%) too low, the 5 splittings on the surface 0.29 eV (31%) too low and the 3 recombinations 0.28 eV (22%) too high. In rev-vdW-DF2, 29 differences between them of over 0.2 eV (0.87 on average) were 58% off, and 86% had the right sign. So rev-vdW-DF2 missed our pass mark (0.2 eV and 25%, with differences under 50% off and 85% right in sign). RPBE met it. Trends between faces are barely tested. No measured case had a halogen, a precursor or a large ligand, or was on Mo or a silicide.", "That check is of clean faces. Among spectators only two values were checked, water's binding among O on Ru and CO's barrier to burning among O on Rh (with 0.44 of a layer, against the measured 0.5), and the mean absolute error was 0.18 eV (20% of the mean size) in rev-vdW-DF2, 0.33 (37%) in r²SCAN+rVV10, 0.18 (21%) in optB88-vdW and 0.27 (30%) in RPBE. These are too few for a pass.", "A lower arrangement may exist. A fragment that is no step's reactant has seldom had such a start.", "Of 161 random states and tops on covered faces, a search twice as long from another seed found one lower by over 0.1 eV for 29 (18%), by 1.12 eV at most, and only a higher one for 25. It found one for 1 of the 2 that had none.", "In 14 random cases with no spin in the narrower cells, VASP's r²SCAN+rVV10 gave the saddles' heights over their two ends within 0.008 eV of this program's on average (1.0% of their mean size), and 0.04 eV at worst."], "outcome": "The top is a saddle that was converged on DFT's forces, with a negative curvature along its mode. DFT relaxations from its two sides gave the structures before and after it. Those could stop at 0.05 eV/Å, so either may be a shelf and no true minimum.", "top_above_the_reactants_eV": {"covered": {"rev-vdW-DF2": 0.44, "r²SCAN+rVV10": 0.47, "optB88-vdW": 0.43, "RPBE": 0.61, "range": "0.18 eV, 37% of their mean size (0.04 eV without RPBE)"}, "clean": {"rev-vdW-DF2": 0.41, "r²SCAN+rVV10": 0.47, "optB88-vdW": 0.39, "RPBE": 0.42}}, "top_above_the_free_molecule_eV": {"covered": {"rev-vdW-DF2": -1.93, "r²SCAN+rVV10": -2.19, "optB88-vdW": -1.9, "RPBE": -0.81, "range": "1.38 eV, 81% of their mean size (0.29 eV without RPBE)", "signs": "agree"}, "clean": {"rev-vdW-DF2": -1.98, "r²SCAN+rVV10": -2.21, "optB88-vdW": -1.94, "RPBE": -1.14}}, "top_above_the_products_eV": {"covered": {"rev-vdW-DF2": 2.05, "r²SCAN+rVV10": 2.23, "optB88-vdW": 2.05, "RPBE": 2.18, "range": "0.18 eV, 8% of their mean size (0.18 eV without RPBE)"}, "clean": {"rev-vdW-DF2": 1.94, "r²SCAN+rVV10": 2.12, "optB88-vdW": 1.93, "RPBE": 1.92}}, "reaction_energy_eV": {"covered": {"rev-vdW-DF2": -1.61, "r²SCAN+rVV10": -1.76, "optB88-vdW": -1.62, "RPBE": -1.57, "range": "0.19 eV, 12% of their mean size (0.15 eV without RPBE)", "signs": "agree"}, "clean": {"rev-vdW-DF2": -1.52, "r²SCAN+rVV10": -1.65, "optB88-vdW": -1.54, "RPBE": -1.5}}, "rise_of_the_top_from_the_clean_face_eV": {"rev-vdW-DF2": 0.05, "r²SCAN+rVV10": 0.03, "optB88-vdW": 0.05, "RPBE": 0.33, "range": "0.30 eV, 261% of their mean size (0.02 eV without RPBE)", "signs": "too near zero to tell"}, "rates": {"about": "By transition-state theory, at kT/h over the highest in free energy of the top and the two sides, with no tunnelling, diffusion or count of equivalent paths. Where two fragments meet, a constant is per site, and is to be multiplied by both coverages. The adsorbate's atoms vibrate harmonically on a rigid slab, with imaginary modes and those under 50 cm⁻¹ raised to that, which understates the entropy of what is loosely bound. They leave out the layer's own vibrations and the entropy of its arrangements.", "°C": [200, 300, 400], "forward": {"rev-vdW-DF2_zero_point_change_to_the_top_eV": -0.07, "rev-vdW-DF2_prefactor_over_the_top_at_300_°C_per_s": "9.8e+12", "log10_rate_constant_per_s": {"rev-vdW-DF2": [9.0, 9.8, 10.3], "r²SCAN+rVV10": [8.6, 9.4, 10.0], "optB88-vdW": [9.1, 9.8, 10.3], "RPBE": [7.2, 8.2, 9.0], "range": [1.9, 1.6, 1.3], "range_without_RPBE": [0.5, 0.4, 0.3]}}, "backward": {"rev-vdW-DF2_zero_point_change_to_the_top_eV": 0.02, "rev-vdW-DF2_prefactor_over_the_top_at_300_°C_per_s": "5.7e+12", "log10_rate_constant_per_s": {"rev-vdW-DF2": [-9.3, -5.5, -2.8], "r²SCAN+rVV10": [-11.2, -7.0, -4.1], "optB88-vdW": [-9.3, -5.5, -2.7], "RPBE": [-10.7, -6.6, -3.7], "range": [1.9, 1.5, 1.4], "range_without_RPBE": [1.9, 1.5, 1.4]}}, "from_the_gas": {"about": "Of an ideal gas that is trapped at every collision, and then either leaves or takes this step, on 15 sites a nm². It assumes a free way to where the path begins, which may be a ready hole in the layer, so the real chance may be orders of magnitude lower.", "collisions_per_site_and_s_at_10_Pa": [15000.0, 13000.0, 12000.0], "log10_chance_per_collision_if_the_way_in_is_free": {"rev-vdW-DF2": [0.0, 0.0, 0.0], "r²SCAN+rVV10": [0.0, 0.0, 0.0], "optB88-vdW": [0.0, 0.0, 0.0], "RPBE": [0.0, 0.0, 0.0], "range": [0.0, 0.0, 0.0], "range_without_RPBE": [0.0, 0.0, 0.0]}}}, "in_rev-vdW-DF2": {"apart": {"HCHO*": "C to 3 Mo; H to 1 Mo; O to 2 Mo", "CH2*": "C to 3 Mo; H to 1 Mo", "O*": "O to 3 Mo"}, "along_the_path": {"before": {"eV_against_the_top_on_the_structures_mesh": -0.42, "parting_C1–O4_Å": 1.44, "bonded": "C to 3 Mo; H to 1 Mo; O to 2 Mo"}, "top": {"eV_against_the_top_on_the_structures_mesh": 0.0, "parting_C1–O4_Å": 1.89, "bonded": "C to 3 Mo; H to 1 Mo; O to 2 Mo"}, "after": {"eV_against_the_top_on_the_structures_mesh": -1.85, "parting_C1–O4_Å": 2.88, "bonded": "C to 3 Mo; H to 1 Mo; O to 3 Mo"}}, "at_the_top": {"bonds_to_the_slab_Å": {"C1–Mo(s)": [2.2, 2.27, 2.58], "H2–Mo(s)": [2.04], "O4–Mo(s)": [2.0, 2.12]}, "own_bonds_Å": {"C1–H2": 1.15, "C1–H3": 1.1}, "bader_charge_e": -1.31, "bader_charges_e": {"C1": -0.42, "H2": -0.01, "H3": 0.07, "O4": -0.95}, "work_function_eV": {"the_layer_alone": 3.58, "with_it": 3.5}, "wavenumbers_cm-1": "498i 160 267 305 446 490 542 742 894 1403 2475 2997", "to_the_nearest_spectators_Å": ["O4–H(l) 2.64", "O4–H(l) 2.78", "C1–H(l) 3.32"], "structure_Å": "C1 0.00 0.00 1.52; H2 -0.05 -1.10 1.83; H3 -0.05 0.52 2.48; O4 1.88 -0.11 1.42; Mo(s) -0.25 -1.50 -0.17; Mo(s) -1.04 1.08 -0.09; Mo(s) 1.63 1.14 -0.12; Mo(s) 2.56 -1.44 -0.08; H(l) 2.67 2.00 2.81; H(l) 2.30 -2.61 2.55; H(l) -2.96 1.08 2.59"}}, "notes": ["Some of the clean face's values are from a cell of another width."], "doubts": ["The barrier to getting through the layer from the gas has no estimate here, and may be what limits this step."], "run_times": ["a search for a fragment's layers with the learned potential PET-MAD (226 atoms): 3,383 s on 16 vCPUs (AMD EPYC).", "anneals by molecular dynamics, and relaxations with a learned potential, and not DFT (154 atoms): 136 s on one shared H100.", "relaxations with a learned potential, and not DFT (154 atoms): 2 s on one shared H100.", "rev-vdW-DF2 relaxation of a slab in our DFT code, 5 runs (154 atoms): 256 to 524 s each on 16 vCPUs (AMD EPYC, Intel Xeon).", "a run of our DFT code that needed more memory, 2 runs (154 to 158 atoms): 186 to 328 s each on 16 vCPUs (AMD EPYC).", "rev-vdW-DF2 single point on a slab in our DFT code, with a search for lower electronic states, 2 runs (154 to 158 atoms): 259 to 264 s each on 32 vCPUs (AMD EPYC).", "a search for a fragment's poses with the learned potential PET-MAD (104 atoms): 108 s on 16 vCPUs (AMD EPYC).", "a search for a step's saddles with the learned potential PET-MAD, 2 runs (104 to 158 atoms): 1,906 to 2,443 s each on 16 vCPUs (Intel Xeon).", "a search for a fragment's poses among spectators with the learned potential PET-MAD (158 atoms): 1,014 s on 16 vCPUs (AMD EPYC).", "rev-vdW-DF2 search for a saddle and its ends in our DFT code, with the learned potential PET-MAD choosing the steps (158 atoms): 3,833 s on 16 vCPUs (AMD EPYC).", "rev-vdW-DF2 single point on a slab in our DFT code, with a search for lower electronic states, 2 runs (154 atoms): 61 to 548 s each on 16 vCPUs (AMD EPYC).", "r²SCAN+rVV10 single point on a slab in our DFT code, with a search for lower electronic states, 2 runs (154 to 158 atoms): 332 to 636 s each on 16 vCPUs (AMD EPYC, Intel Xeon).", "optB88-vdW single point on a slab in our DFT code, with a search for lower electronic states, 2 runs (154 to 158 atoms): 117 to 145 s each on 16 vCPUs (AMD EPYC).", "RPBE single point on a slab in our DFT code, with a search for lower electronic states, 2 runs (154 to 158 atoms): 88 to 117 s each on 16 vCPUs (AMD EPYC).", "rev-vdW-DF2 force constants of an adsorbate by finite differences in our DFT code (158 atoms): 1,526 s on 16 vCPUs (Intel Xeon)."]}